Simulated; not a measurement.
{"formula": "LiReO2F4", "space_group": "P-42_1m", "property": "electric field gradients and quadrupole couplings", "method": {"name": "r²SCAN+rVV10", "program": "dft", "known_error": "In our tests on 74 crystals, 83 quadrupole couplings of various elements lay typically 10% from the measured ones, and within 25% four times in five, though small ones can be far off."}, "notes": ["The gradients are for atoms at rest. Vzz is the tensor's principal value of largest size. A coupling is the size of eQVzz/h, for the isotope's tabulated quadrupole moment Q (Stone, IAEA, INDC(NDS)-0833, 2021). A site's number counts its element's sites in the structure's order. The gradients are calculated with harder PAW data than usual, which can change the gradients at elements other than Re by about a tenth.", "Spin–orbit coupling is left out, which can move the gradients at and beside Re. In our tests it moved some heavy elements' by next to nothing, and Bi's in Bi₂Se₃ by over half.", "The remaining notes are on the crystal's structure and ground state.", "The gap of a halide in r²SCAN+rVV10 is typically 25 to 35% too narrow, by our tests.", "With spin–orbit coupling a gap in r²SCAN+rVV10 is usually too narrow, so it needn't be nearer the real one than the gap without."], "values": {"sites": {"Li": {"Vzz_1e21_V_per_m2": -0.026, "asymmetry": 0.55, "isotope": "7Li", "quadrupole_coupling_size_MHz": 0.025, "highest_NQR_line_MHz": 0.013}, "Re": {"Vzz_1e21_V_per_m2": 22.8, "asymmetry": 0.78, "Vzz_axis": "at right angles to c (towards a neighbouring F)", "isotope": "187Re", "quadrupole_coupling_size_MHz": 1069, "highest_NQR_line_MHz": 293}, "O": {"Vzz_1e21_V_per_m2": 8.03, "asymmetry": 0.23, "isotope": "17O", "quadrupole_coupling_size_MHz": 4.97, "highest_NQR_line_MHz": 1.48}, "F1": {"Vzz_1e21_V_per_m2": 8.17, "asymmetry": 0.13}, "F2": {"Vzz_1e21_V_per_m2": 12.9, "asymmetry": 0.09}}}, "structure": {"cell": {"a": 4.644, "c": 8.763}, "sites": [["Li", "2c", 0, 0.5, 0.0801], ["Re", "2c", 0, 0.5, 0.7219], ["O", "4e", 0.2, 0.7, 0.6023], ["F", "4e", 0.1885, 0.6885, 0.9047], ["F", "4e", 0.2195, 0.7195, 0.2402]], "relaxed_in": "r²SCAN+rVV10", "starting_structure": "a measured one from the Crystallography Open Database"}, "ground_state": {"method": "r²SCAN+rVV10", "program": "dft", "energy_above_hull_meV_per_atom": 0, "magnetic_order": "none"}, "notes_on_the_results": {"notes": ["By Löwdin's projections, Re's d orbitals hold 4.36 electrons, and dxy + dx²−y² − (dxz + dyz)/2 − dz² is +0.18, with z along the axis of Vzz. These counts move charge from anions to cations, so they compare only between sites with like neighbours, and to about 0.03 electron. A positive imbalance makes Vzz more positive, but uneven p orbitals, which aren't counted, often outweigh it."]}, "run_times": {"this_property": ["r²SCAN+rVV10 single point with electric field gradients (16 atoms, 192 k-points, 800 eV cutoff): 55 s on 4 vCPUs (AMD EPYC).", "r²SCAN+rVV10 single point (16 atoms, 192 k-points): 19 s on 4 vCPUs (AMD EPYC).", "Together these used 4.9 vCPU-minutes."]}}